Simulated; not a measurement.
{"formula": "In5P3S3", "space_group": "Pmm2", "property": "orbital make-up of the electronic states", "method": {"name": "r²SCAN+rVV10, with Löwdin's projections of the states", "program": "our DFT code", "known_error": "In our tests on 61 crystals, our DFT code and VASP agreed within 0.05 eV on a centre and 1 point on a share nine times in ten, but another choice of orbitals often changes a share by 10 to 60% of itself, and typically moves a centre by 0.1 eV, or by 0.3 for an early metal's d and 0.7 for a metal's p."}, "notes": ["Our DFT code projects the states on free atoms' orbitals, made orthogonal by Löwdin's method, and our own script averages over energy, so counts and shares are approximate.", "A shell's centre is the mean energy of the middle 80% of its filled states, over all its element's atoms, and its marks are the means around their 10% and 90% points. Its count includes its share of the bonds, so a formally empty shell has one too.", "Energies are from the valence-band top, and states are counted down to −17 eV. A shell may have gaps between its marks, so its centre is a mean and needn't be a level. Weight in a distant band can pull a mark far out, and the centre too.", "The shares of the highest filled and the lowest empty state are means over any states that are degenerate with them. Those within 0.3 eV can differ, since a flatter band nearby can outweigh that state.", "The rest of the states lies in shells that aren't named, such as most elements' outer s, or in no orbital, as between the atoms.", "These states are calculated without spin–orbit coupling, which would split In 5p.", "The remaining notes are on the crystal's structure and ground state.", "The gap in r²SCAN+rVV10 is typically 20 to 30% too narrow, by our tests."], "values": {"filled_shells": {"In 5s": {"electrons_per_atom": 1.0, "centre_eV": -6.19, "lower_mark_eV": -11.6, "upper_mark_eV": -3.4}, "In 5p": {"electrons_per_atom": 1.6, "centre_eV": null, "lower_mark_eV": null, "upper_mark_eV": -1.4}, "P 3p": {"electrons_per_atom": 3.9, "centre_eV": -2.66, "lower_mark_eV": -5.6, "upper_mark_eV": -1.0}, "S 3p": {"electrons_per_atom": 4.6, "centre_eV": -2.39, "lower_mark_eV": -5.2, "upper_mark_eV": -0.7}}, "shares_within_0.3_eV_of_the_valence_band_top_percent": {"S 3p": 89, "P 3p": 6, "In 5p": 3, "the rest": 2}, "shares_within_0.3_eV_of_the_conduction_band_bottom_percent": {"In 5s": 46, "S 3p": 19, "In 5p": 6, "P 3p": 4, "the rest": 25}, "shares_of_the_highest_filled_state_percent": {"S 3p": 97, "In 5p": 2, "the rest": 1}, "shares_of_the_lowest_empty_state_percent": {"In 5s": 52, "S 3p": 17, "In 5p": 3, "the rest": 28}}, "structure": {"cell": {"a": 4.084, "b": 12.206, "c": 5.789}, "sites": [["In", "1a", 0, 0, 0], ["In", "2g", 0, 0.3456, 0.0117], ["In", "2h", 0.5, 0.1722, 0.5046], ["P", "1c", 0.5, 0, 0.2577], ["P", "2g", 0, 0.174, 0.761], ["S", "1b", 0, 0.5, 0.7552], ["S", "2h", 0.5, 0.3451, 0.2736]], "relaxed_in": "r²SCAN+rVV10", "starting_structure": "a calculated one, made by putting other elements into a structure from the Materials Project or the Crystallography Open Database and relaxing it with the learned potential PET-OMat"}, "ground_state": {"method": "r²SCAN+rVV10", "program": "our DFT code", "energy_above_hull_meV_per_atom": 42, "magnetic_order": "none"}, "notes_on_the_results": {"notes": ["Part of In 5p lies far down, among the s bands, which pull its lower mark down to −11.7 eV, and can pull its centre too, which comes out at −4.76 eV, so neither is given as a value."]}, "run_times": {"this_property": ["Our DFT code, r²SCAN+rVV10 single point with density of states (11 atoms, 90 k-points, 700-point k-mesh for the density of states): 43 s on 16 vCPUs (AMD EPYC)."]}}